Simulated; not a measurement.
{"formula": "PbS2", "space_group": "Pnnm", "property": "refractive index and optical absorption", "method": {"name": "r²SCAN with spin–orbit coupling, by independent particles, with the shift that would give HSE06's gap without the coupling, and without excitons, local fields or phonons", "program": "dft", "known_error": "In our tests it missed 15 measured gaps of compounds of Tl, Pb or Bi by 0.4 eV on average, mostly too low, and eight refractive indices were 4% too high."}, "notes": ["Each transition is smeared by 0.1 eV, which limits how well an onset is placed.", "Local fields, which are strong in a molecule or a molecular ion, would lower the index most along its bonds, and can halve the birefringence.", "The remaining notes are on the crystal's structure and ground state.", "With spin–orbit coupling a gap in r²SCAN+rVV10 is usually too narrow, so it needn't be nearer the real one than the gap without."], "caution": "Some of these results are doubtful; see the notes after them.", "structure": {"cell": {"a": 5.369, "b": 7.07, "c": 4.348}, "sites": [["Pb", "2a", 0, 0, 0], ["S", "4g", 0.1446, 0.4023, 0]], "relaxed_in": "r²SCAN+rVV10", "starting_structure": "a calculated one from the Open Quantum Materials Database"}, "values": {"refractive_index_at_long_wavelengths": 3.12, "electronic_permittivity": 9.71, "refractive_index_at_589_nm": 3.05, "refractive_index_at_589_nm_by_polarisation": {"along a": 3.43, "along b": 2.74, "along c": 3.19}, "birefringence_at_long_wavelengths": 0.719, "birefringence_at_589_nm": 0.689, "abbe_number": null, "onset_of_direct_absorption_at_1_per_μm_eV": 1.21, "onset_above_band_gap_eV": 0.28, "onset_of_direct_absorption_at_10_per_μm_eV": 1.46, "direct_absorption_at_589_nm_per_μm": 18, "efficiency_of_an_ideal_solar_cell_0.5_μm_thick_by_direct_absorption_percent": 22.7}, "ground_state": {"method": "r²SCAN+rVV10", "program": "dft", "energy_above_hull_meV_per_atom": 109, "magnetic_order": "none"}, "notes_on_the_results": {"notes": ["Every transition is moved up by 0.46 eV, which without the coupling would make the least direct gap 1.62 eV, as in HSE06. The coupling narrows r²SCAN's least direct gap by 0.42 eV, to 0.74 eV, which the shift makes 1.20 eV. It narrows r²SCAN's band gap by 0.11 eV, and the same change turns the 1.04 eV in HSE06 into 0.93 eV.", "Some polarisation reaches 1 per μm at 1.20 eV, and at 1.37 eV all of them do, a spread of 0.17 eV. By axis, it is first reached at 1.37 eV along a, 1.20 eV along b and 1.37 eV along c.", "Up to 8 eV, the mean ε₂, smoothed, has peaks of 6.6 at 1.6 eV, 8.5 at 3.2 eV and 9.2 at 5.4 eV.", "Light of 589 nm lies above the direct gap, so the index there is the real part of a complex one, which we haven't tested and which can change fast with the wavelength. The mean index rises by 0.0891 from 656 to 486 nm, for an Abbe number of 23.0, which doesn't count, since the crystal absorbs at or near those wavelengths.", "Sunlight (AM1.5G) offers 51.8 mA/cm² above the band gap of 0.93 eV, of which a film 500 nm thick on a mirror, with no reflection at its front, absorbs 38.9 by direct transitions. With only the radiative loss of a perfect absorber with that gap, a film's efficiency would be 22.7%.", "Without the coupling, by the same functional and shift, absorption would reach 1 per μm at 1.62 eV, which is 0.58 eV above its band gap of 1.04 eV; the spread between polarisations would be 0.15 eV; at 589 nm the absorption would be 19 per μm and the index 2.92; a film's efficiency would be 16.7%.", "The remaining notes are on the crystal's structure and ground state.", "Another structure of this formula, one from the Materials Project in space group I4/mcm, lies 82 meV per atom below the crystal.", "Spin–orbit coupling narrows the gap in r²SCAN+rVV10 little, if at all. In our tests on such compounds of Pb, Bi or Po, that gap was typically 20 to 30% narrower than HSE06's, which may itself be too wide."]}, "run_times": {"this_property": ["r²SCAN single point, 2 runs (6 atoms): 5 s (72 k-points) and 9 s (240 k-points) on 4 vCPUs (AMD EPYC).", "r²SCAN single point with band energies, 3 runs (6 atoms, 120 k-points): from 6 s (bands at 7 k-points) to 12 s (bands at 149 k-points) on 4 vCPUs (AMD EPYC), summing to 26 s.", "HSE06 single point with band energies (6 atoms, 108 k-points, bands at 8 k-points): 17 s on 16 vCPUs (AMD EPYC).", "r²SCAN+SOC single point with band energies (6 atoms, 90 k-points, with a search for the band edges over many further k-points): 8 s on 16 vCPUs (AMD EPYC).", "r²SCAN+SOC single point with independent-particle optics (6 atoms, 324 k-points, 8,748-point k-mesh for the optics, 62 empty bands): 11 min on 32 vCPUs (AMD EPYC).", "r²SCAN single point with independent-particle optics (6 atoms, 324 k-points, 8,748-point k-mesh for the optics, 31 empty bands): 1.7 min on 16 vCPUs (AMD EPYC).", "r²SCAN single point with independent-particle optics (6 atoms, 200 k-points, 31 empty bands): 2.2 min on 4 vCPUs (AMD EPYC).", "Together these used 6.5 vCPU-hours."]}}